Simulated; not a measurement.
{"formula": "C24H26N4O4", "space_group": "P-1", "property": "Bader charges", "method": {"name": "r²SCAN+rVV10, with Bader's analysis of the density", "program": "our DFT code", "known_error": "In our tests on over 100 crystals, our DFT code's and VASP's mean charges of an element differed by 0.01 e in the median, and by about 0.3 e at most, in perchlorates, where our DFT code's match a calculation with all the electrons."}, "notes": ["Sites are numbered by element in the order of the structure's list, and are given only where an element's atoms differ by 0.05 e or more.", "A Bader charge is not an oxidation state: in a salt it's usually smaller, and in an alloy it also counts how the atoms share the space.", "Our own script averages the atoms' charges, and gives any maximum of the density on a bond between two like atoms of a non-metal or metalloid to those atoms.", "The remaining notes are on the crystal's structure and ground state.", "In a crystal of molecules, the gap in r²SCAN+rVV10 was typically 35 to 45% narrower than by G₀W₀ in our tests."], "values": {"mean_charges_e": {"C": 0.28, "H": 0.03, "O": -1.14, "N": -0.73}, "charges_of_unlike_sites_e": {"C1": 0.02, "C2": 0.02, "C3": -0.02, "C4": -0.02, "C5": -0.01, "C6": 0.04, "C7": 1.1, "C8": -0.02, "C9": 0.0, "C10": 0.45, "C11": 0.54, "C12": 1.21, "H1": 0.08, "H2": -0.02, "H3": 0.09, "H4": 0.01, "H5": 0.02, "H6": 0.02, "H7": 0.01, "H8": 0.01, "H9": 0.01, "H10": 0.06, "H11": 0.03, "H12": 0.03, "H13": 0.1}, "mean_basin_volumes_Å3": {"C": 8.8, "H": 6.6, "O": 14.0, "N": 15.6}}, "structure": {"cell": {"a": 8.012, "b": 7.888, "c": 9.003, "alpha": 108.22, "beta": 103.48, "gamma": 97.28}, "sites": [["C", "2i", 0.0288, 0.2235, 0.1309], ["C", "2i", 0.0707, 0.7732, 0.3855], ["C", "2i", 0.0991, 0.1326, 0.2331], ["C", "2i", 0.1271, 0.3024, 0.6837], ["C", "2i", 0.1428, 0.3509, 0.1008], ["C", "2i", 0.1623, 0.6733, 0.4895], ["C", "2i", 0.1579, 0.8136, 0.9425], ["C", "2i", 0.2784, 0.1683, 0.3057], ["C", "2i", 0.3214, 0.388, 0.1729], ["C", "2i", 0.3577, 0.75, 0.5518], ["C", "2i", 0.3907, 0.2975, 0.2768], ["C", "2i", 0.4258, 0.9398, 0.0004], ["H", "2i", 0.0127, 0.0325, 0.2557], ["H", "2i", 0.0977, 0.9186, 0.4609], ["H", "2i", 0.0917, 0.4217, 0.021], ["H", "2i", 0.1097, 0.6855, 0.5932], ["H", "2i", 0.1292, 0.765, 0.2854], ["H", "2i", 0.1374, 0.5275, 0.4184], ["H", "2i", 0.1567, 0.4444, 0.7663], ["H", "2i", 0.188, 0.3001, 0.5867], ["H", "2i", 0.1919, 0.2251, 0.7528], ["H", "2i", 0.3292, 0.0948, 0.383], ["H", "2i", 0.3875, 0.8976, 0.621], ["H", "2i", 0.4161, 0.7259, 0.4503], ["H", "2i", 0.4097, 0.4865, 0.15], ["O", "2i", 0.2641, 0.941, 0.9131], ["O", "2i", 0.4334, 0.6591, 0.6582], ["N", "2i", 0.2484, 0.7414, 0.0379], ["N", "2i", 0.4228, 0.8238, 0.076]], "relaxed_in": "r²SCAN+rVV10", "starting_structure": "a measured one from the Crystallography Open Database"}, "ground_state": {"method": "r²SCAN+rVV10", "program": "our DFT code", "energy_above_hull_meV_per_atom": 222, "magnetic_order": "none"}, "notes_on_the_results": {"notes": ["The basins leave out 2% of the cell, where the density is under 0.001 electrons per bohr³.", "The remaining notes are on the crystal's structure and ground state.", "Its volume ends 7% smaller than in the measured structure from which it began. The calculation leaves out thermal and zero-point expansion."]}, "run_times": {"this_property": ["Our DFT code, r²SCAN+rVV10 single point with Bader charges (58 atoms, 80 k-points): 38 s on 16 vCPUs (AMD EPYC)."]}}